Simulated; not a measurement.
{"formula": "TlAlTe2", "space_group": "I4/mcm", "property": "refractive index and optical absorption", "method": {"name": "r²SCAN+rVV10 by independent particles, moved to HSE06's gap, without excitons, local fields, phonons or spin–orbit coupling", "program": "dft", "known_error": "In our tests on 54 crystals with direct gaps over 1.2 eV, it missed the refractive index measured below the gap by 3% on average, while Abbe numbers were about a quarter too high, and absorption near the edge was often only half the measured."}, "notes": ["If p, d or f levels of Tl and Te form a band edge, spin–orbit coupling mixes them, which can brighten a weak or forbidden transition, though not one that parity forbids, and can shrink the spread between polarisations.", "The onsets share the error of HSE06's gap. In our tests on 56 compounds of Tl, Pb or Bi, HSE06 without spin–orbit coupling missed the measured gap by 0.5 eV on average, and was usually too wide.", "Coordinates of k are in the reciprocal axes of the conventional cell.", "The remaining notes are on the crystal's structure and ground state.", "Without spin–orbit coupling, a narrow gap in r²SCAN+rVV10 of a compound of Sb, Te, Hg or Tl can be too wide as well as too narrow.", "With spin–orbit coupling a gap in r²SCAN+rVV10 is usually too narrow, so it needn't be nearer the real one than the gap without."], "caution": "Some of these results are doubtful; see the notes after them.", "structure": {"cell": {"a": 8.528, "c": 6.812}, "sites": [["Tl", "4a", 0, 0, 0.25], ["Al", "4b", 0, 0.5, 0.25], ["Te", "8h", 0.1676, 0.6676, 0]], "relaxed_in": "r²SCAN+rVV10", "starting_structure": "a calculated one, made by putting other elements into a structure from the Materials Project or the Crystallography Open Database and relaxing it with the learned potential PET-OMat"}, "values": {"refractive_index_at_long_wavelengths": 3.14, "electronic_permittivity": 9.84, "refractive_index_at_589_nm": 3.76, "refractive_index_at_589_nm_by_polarisation": {"across c": 3.79, "along c": 3.71}, "birefringence_at_long_wavelengths": 0.06, "birefringence_at_589_nm": 0.082, "abbe_number": null, "onset_of_direct_absorption_at_1_per_μm_eV": 1.54, "onset_above_band_gap_eV": 0.53, "onset_of_direct_absorption_at_10_per_μm_eV": 2.37, "direct_absorption_at_589_nm_per_μm": 3.8, "efficiency_of_an_ideal_solar_cell_0.5_μm_thick_by_direct_absorption_percent": 18.5}, "ground_state": {"method": "r²SCAN+rVV10", "program": "dft", "energy_above_hull_meV_per_atom": 0, "magnetic_order": "none"}, "notes_on_the_results": {"notes": ["Every transition is moved up by 0.13 eV, which makes the least direct gap 1.01 eV, as in HSE06. That is also its band gap.", "The transition across r²SCAN+rVV10's least direct gap, at the zone-boundary point k = (1, 0, 0), is forbidden or nearly so: its Kane energy 2|p|²/m is under 0.01 eV. The first transition at that point whose mean Kane energy is 1 eV or more lies 1.30 eV higher.", "Direct absorption that is under 1 per μm, but can still matter in a thick piece, begins at the least direct gap of 1.01 eV.", "Some polarisation reaches 1 per μm at 1.47 eV, and at 2.22 eV all of them do, a spread of 0.75 eV. By axis, it is first reached at 1.47 eV across c and 2.22 eV along c.", "Up to 8 eV, the mean ε₂, smoothed by 0.1 eV, has a peak of 18 at 4.2 eV.", "Light of 589 nm lies above the direct gap, so the index there is the real part of a complex one, which we haven't tested and which can change fast with the wavelength. The mean index rises by 0.3618 from 656 to 486 nm, for an Abbe number of 7.7, which doesn't count, since the crystal absorbs at or near those wavelengths.", "Sunlight (AM1.5G) offers 47.8 mA/cm² above the band gap of 1.01 eV, of which a film 500 nm thick on a mirror, with no reflection at its front, absorbs 28.5. With only the radiative loss of a perfect absorber with that gap, a film's efficiency would be 18.5%.", "Spin–orbit coupling, which is left out, narrows the least direct gap by 0.19 eV, and may move the onsets by as much. The absorption at 589 nm could then be much stronger."]}, "run_times": {"this_property": ["HSE06 single point with band energies (8 atoms, 4×4×4 k-mesh, bands at 3 k-points): 12 s on 16 vCPUs (Intel Xeon 6975P-C).", "r²SCAN+rVV10 single point with independent-particle optics (8 atoms, 5×5×5 k-mesh, 92 bands, k·p interpolation between the k-points): 61 s on 4 vCPUs (Intel Xeon).", "r²SCAN+rVV10 single point with independent-particle optics (8 atoms, 5×5×5 k-mesh, 1 k-point for the optics, 14 empty bands): 14 s on 4 vCPUs (AMD EPYC).", "Together these used 8.2 vCPU-minutes."]}}